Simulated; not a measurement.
{"material": "amorphous Si₃N₄", "defect": "Sr in place of Si", "method": "These results are calculated by density functional theory, in the hybrid HSE06 unless a key names another functional. The film is modelled by 6 periodic cells, with no surface, which were chosen from 32 for a low energy, a wide gap and few dangling bonds. First learned NEP potentials quenched them from the melt at about 20 K/ps and a chosen density, with springs against gas molecules, and the learned PET-MAD-S 1.6 annealed those. r²SCAN then aged each by keeping whichever of over 100 local disturbances lowered it, and r²SCAN+rVV10 relaxed it to zero stress. Plain r²SCAN then relaxed its atoms once more. Each site is a random Si atom of a cell. The film only relaxes about the defect, and isn't melted or annealed with it, so an impurity that was there during growth may be bonded otherwise. Our plane-wave PAW DFT code relaxed each charge at fixed volume and spin, first in r²SCAN (500 eV) from distorted starts and from the neighbouring charges' structures, and then in HSE06 (450 eV) from the best of those, at Γ. Spin–orbit coupling and zero-point motion are left out. Charged cells have Kumagai and Oba's correction, and vertical levels that of Gake et al., both in our own code, with the film's dielectric constants from perturbation theory in r²SCAN, at Γ in one to three of its cells.", "known_error": "In our tests, mostly on vacancies, H and main-group guests in oxides and nitrides, a site's thermodynamic level in HSE06 moved by 0.05 eV in VASP at the same structures (root mean square), by 0.2 in a cell four times as large, and by 0.2 with 60% more starts, which moved a mean of six sites by 0.1. Most hardly moved, and a few by 1 eV or more. Those starts moved HSE06's vertical levels by 0.4 eV, and formation energies in both HSE06 and r²SCAN by 0.2, apart from two sites in Si₃N₄. Where we compared them, HSE06's gaps of such cells lay from about 1.5 eV under measured ones (SiO₂ and AlN) to about 1 over (Nb₂O₅), so whether a level near an edge is in a real film's gap isn't settled.", "check_against_measurements": "We found no measured level of an identified defect in an amorphous nitride. In HSE06, eleven vertical levels in amorphous oxides were 0.9 eV from measured absorption, photoemission and detrapping energies (root mean square), which misses our bar of 0.6, though an absorption also has the attraction that these leave out. The error in a change was 1.2 eV, against 2.1 for predicting none. HSE06's thermodynamic levels in two silicate glasses failed against redox potentials in melts: under 80% of pairs were in order, and changes were worse than predicting none. A melt compensates each charge and these cells don't, and the errors follow the defect's charge, by about 1 eV for each unit.", "definitions": "A level is the Fermi level at which two relaxed charges are equal in energy, whatever barrier lies between them. A vertical level keeps the atoms of its first charge, and has no attraction between electron and hole. Each method's edges are its own highest filled and lowest empty levels of the same cell with nothing added. They can be tail states, and they and the film's own traps can lie on the miscoordinated atoms that a fast quench leaves. U is the level at which a charge gains an electron less that at which it loses one. It is given only at sites where every carrier is on or beside the defect, and the spin on the Sr changes in both steps with no bond between anions made or broken, so its mean needn't be the difference of the mean levels. A carrier counts as spread if under about half of it lies in a sphere of 15 atoms' volume. So small a cell can't hold a shallow, hydrogen-like state. A state with no unpaired electron is spin-restricted. Each method has its own state of each charge, which is the lowest that it found, except that one with a spread carrier has to be 0.7 eV lower to count, and one with a carrier trapped elsewhere 0.5 eV. Charges that weren't tried can be lower, as the film itself can trap further carriers. A bond is any contact within 0.45 Å of the covalent radii's sum that no third atom bridges at over 80°. Formation energies have the Fermi level at the method's own valence edge, and exchange atoms with fcc Sr and Si. They leave out what the glass itself gained, where undoing the defect shows a gain. If the Sr held all the change, its formal valence would be the charge plus 4. An atom's spin or share is that in its Voronoi cell.", "charges_tried": ["0", "−1", "−2"], "site": "6 of 6", "place_angstrom": [9.39, 6.96, 10.65], "bonds_of_the_Si_that_was_there_in_r2scan": "N at 1.71, N at 1.72, N at 1.80, N at 1.82 Å", "the_host_cells_atoms_by_number_of_bonds_in_r2scan": {"N": {"2": 1, "3": 60, "4": 3}, "Si": {"4": 46, "5": 2}}, "structure_before_relaxing_made_from_the_r2scan_host": {"lattice_angstrom": [[10.866, -0.088, 0.295], [-0.088, 10.494, 0.04], [0.295, 0.04, 10.724]], "positions_angstrom": {"N1": [0.56, 8.47, 8.02], "N2": [6.77, 1.31, 4.65], "N3": [5.46, 4.02, 6.15], "N4": [11.08, 0.32, 6.67], "N5": [6.6, 5.44, 7.87], "N6": [0.58, 2.93, 6.94], "N7": [1.44, 10.17, 0.39], "N8": [7.88, 6.0, 10.3], "N9": [8.5, 2.17, 2.71], "N10": [9.16, 0.1, 4.57], "N11": [7.4, 5.54, 5.11], "N12": [8.8, 4.0, 6.97], "N13": [10.14, 1.67, 0.5], "N14": [2.56, 9.46, 6.2], "N15": [0.53, 8.18, 5.36], "N16": [10.78, 8.97, 2.85], "N17": [2.85, 3.93, 5.92], "N18": [7.27, 5.29, 2.46], "N19": [3.77, 9.6, 8.88], "N20": [6.74, 8.08, 8.52], "N21": [9.9, 2.83, 4.82], "N22": [2.49, 5.02, 10.79], "N23": [3.82, 8.86, 0.98], "N24": [2.73, 0.16, 2.77], "N25": [8.17, 10.1, 2.03], "N26": [4.64, 6.51, 2.17], "N27": [5.17, 9.72, 3.69], "N28": [9.37, 2.07, 8.68], "N29": [5.74, 4.02, 1.01], "N30": [5.74, 1.39, 2.04], "N31": [5.2, 10.49, 7.02], "N32": [3.22, 2.82, 1.86], "N33": [2.08, 2.42, 10.16], "N34": [2.97, 1.57, 7.5], "N35": [4.16, 4.04, 8.75], "N36": [0.48, 3.46, 2.01], "N37": [10.99, 0.88, 2.86], "N38": [0.36, 0.39, 8.91], "N39": [8.87, 3.8, 0.54], "N40": [10.94, 6.4, 10.22], "N41": [3.0, 8.14, 3.52], "N42": [2.31, 6.0, 8.01], "N43": [2.71, 6.46, 5.18], "N44": [4.73, 4.79, 3.91], "N45": [5.19, 7.09, 4.96], "N46": [8.89, 6.88, 6.83], "N47": [2.33, 7.55, 10.11], "N48": [9.02, 7.32, 1.6], "N49": [9.65, 6.61, 4.09], "N50": [7.03, 9.1, 5.88], "N51": [7.68, 1.71, 10.8], "N52": [6.64, 2.66, 8.36], "N53": [9.05, 9.47, 7.54], "N54": [0.88, 6.53, 1.98], "N55": [0.31, 5.39, 5.89], "N56": [9.08, 8.6, 9.98], "N57": [6.46, 8.27, 0.68], "N58": [6.57, 10.36, 9.38], "N59": [4.82, 1.87, 10.21], "N60": [4.96, 6.52, 9.99], "N61": [7.26, 7.85, 3.43], "N62": [4.25, 1.96, 4.33], "N63": [1.7, 2.18, 4.42], "N64": [8.2, 1.24, 6.52], "Si65": [0.89, 9.34, 6.56], "Si66": [2.95, 9.13, 10.43], "Si67": [10.32, 6.74, 5.67], "Si68": [1.88, 3.47, 0.88], "Si69": [6.73, 0.32, 6.06], "Si70": [2.07, 5.41, 6.33], "Si71": [3.76, 9.37, 2.68], "Si72": [5.75, 5.49, 5.22], "Si73": [10.85, 1.45, 8.01], "Si74": [4.27, 3.53, 5.05], "Si75": [6.41, 1.53, 9.67], "Si76": [9.79, 2.87, 1.7], "Si77": [5.62, 3.99, 7.84], "Si78": [1.17, 6.35, 0.41], "Si79": [3.48, 2.45, 9.13], "Si80": [1.11, 10.22, 2.11], "Si81": [9.62, 10.22, 3.07], "Si82": [3.46, 5.54, 9.41], "Si83": [1.24, 7.14, 8.8], "Si84": [5.44, 9.52, 8.44], "Si85": [6.53, 6.42, 9.26], "Si86": [8.01, 6.3, 3.68], "Si87": [8.48, 1.75, 4.43], "Si88": [5.54, 5.07, 2.37], "Si89": [2.92, 1.78, 3.28], "Si90": [7.44, 4.7, 0.83], "Si91": [7.69, 8.43, 1.91], "Si92": [6.12, 8.46, 4.52], "Si93": [4.84, 7.47, 0.77], "Si94": [11.19, 2.34, 3.77], "Si95": [7.95, 5.44, 6.74], "Si96": [9.18, 2.37, 10.31], "Si97": [10.43, 7.3, 2.68], "Si98": [4.79, 2.54, 1.08], "Si99": [10.35, 3.78, 6.24], "Si100": [3.87, 6.66, 3.83], "Si101": [8.17, 2.56, 7.61], "Si102": [7.41, 8.99, 9.97], "Si103": [7.93, 8.29, 7.11], "Si104": [7.45, 1.14, 1.7], "Si105": [10.16, 9.35, 8.9], "Si106": [2.25, 8.09, 5.03], "Si107": [3.48, 10.44, 7.3], "Si108": [5.49, 0.96, 3.66], "Si109": [2.04, 2.47, 6.17], "Si110": [0.99, 1.05, 10.33], "Si111": [9.46, 0.06, 6.2], "Sr112": [9.39, 6.96, 10.65]}}, "gap_in_hse06_ev": 3.91, "gap_in_r2scan_ev": 3.02, "levels": [{"charges": "0/−1", "above_valence_edge_in_hse06_ev": 0.84, "below_conduction_edge_in_hse06_ev": 3.08, "above_valence_edge_in_r2scan_ev": -0.02, "notes_on_hse06": ["Here the spin changes on the atoms beside the Sr, and hardly on the Sr itself."]}, {"charges": "−1/−2", "above_valence_edge_in_hse06_ev": 1.43, "below_conduction_edge_in_hse06_ev": 2.48, "above_valence_edge_in_r2scan_ev": 0.89, "notes_on_hse06": ["Here the spin changes on the atoms beside the Sr, and hardly on the Sr itself."]}], "vertical_levels": [{"from_charge": "−1", "to_charge": "−2", "above_valence_edge_in_hse06_ev": 2.36, "below_conduction_edge_in_hse06_ev": 1.55}], "states_in_hse06": [{"charge": "0", "unpaired_electrons": 0, "carriers": "on or beside the defect", "lowest_of_the_charges_tried_at_fermi_levels": "below 0.84 eV", "formation_energy_in_r2scan_ev": 4.15, "bonds_of_the_added_Sr": "N at 2.36, N at 2.42, N at 2.46, N at 2.61, N at 2.73, N at 2.77 Å", "new_bonds_between_anions": ["N40–N42 at 1.59 Å"], "other_minima": [{"uncorrected_energy_over_this_in_hse06_ev": 0.01, "unpaired_electrons": 2, "carriers": "some trapped elsewhere in the film"}, {"uncorrected_energy_over_this_in_hse06_ev": 0.22, "unpaired_electrons": 0}, {"uncorrected_energy_over_this_in_hse06_ev": 1.16, "unpaired_electrons": 0, "carriers": "some trapped elsewhere in the film"}], "unpaired_electrons_tried_in_either_method": [0, 2], "starts": {"HSE06": 4, "r²SCAN": 24}, "largest_force_ev_per_angstrom": 0.014, "relaxed_positions_of_atoms_that_moved_over_0.15_angstrom": {"N5": [6.51, 5.51, 7.68], "N7": [1.52, 10.33, 0.41], "N8": [7.48, 5.62, 10.19], "N22": [2.82, 4.99, 10.94], "N29": [5.59, 3.92, 1.1], "N40": [11.89, 5.79, 9.46], "N42": [2.29, 5.91, 8.19], "N43": [2.73, 6.48, 5.34], "N47": [2.33, 7.78, 10.19], "N48": [8.8, 7.22, 1.83], "N54": [0.41, 6.37, 1.38], "N56": [9.12, 8.9, 10.11], "Si66": [3.05, 9.3, 10.5], "Si78": [1.43, 6.26, 0.19], "Si82": [3.71, 5.38, 9.52], "Si83": [1.57, 7.45, 8.73], "Si86": [8.05, 6.4, 3.44], "Si90": [7.26, 4.6, 0.81], "Si97": [10.32, 7.28, 2.57], "Sr112": [9.72, 6.37, 10.35]}}, {"charge": "−1", "unpaired_electrons": 1, "carriers": "on or beside the defect", "lowest_of_the_charges_tried_at_fermi_levels": "above 0.84 eV and below 1.43 eV", "formation_energy_in_r2scan_ev": 4.13, "correction_included_in_hse06_ev": 0.0, "bonds_of_the_added_Sr": "N at 2.30, N at 2.38, N at 2.62, N at 2.65, N at 2.84, N at 3.08 Å", "atoms_with_most_spin": [{"atom": "N40", "spin": 0.77, "from_the_added_atom_angstrom": 2.3, "bonds": "Si at 1.75, Si at 1.76, Sr at 2.30 Å"}], "unpaired_electrons_tried_in_either_method": [1], "starts": {"HSE06": 4, "r²SCAN": 12}, "largest_force_ev_per_angstrom": 0.019, "relaxed_positions_of_atoms_that_moved_over_0.15_angstrom": {"N5": [6.52, 5.49, 7.71], "N7": [1.52, 10.31, 0.42], "N8": [7.57, 5.69, 10.16], "N11": [7.42, 5.57, 4.94], "N22": [2.66, 5.04, 10.86], "N40": [11.36, 6.16, 10.26], "N47": [2.39, 7.73, 10.25], "N48": [8.97, 7.16, 1.87], "N56": [9.08, 8.99, 10.19], "Si66": [3.05, 9.28, 10.5], "Si78": [1.4, 6.4, 0.52], "Si83": [1.46, 7.25, 8.9], "Si86": [8.11, 6.41, 3.4], "Si95": [7.86, 5.43, 6.55], "Sr112": [9.63, 5.21, 9.08]}}, {"charge": "−2", "unpaired_electrons": 0, "lowest_of_the_charges_tried_at_fermi_levels": "above 1.43 eV", "formation_energy_in_r2scan_ev": 5.01, "correction_included_in_hse06_ev": 0.44, "bonds_of_the_added_Sr": "N at 2.22, N at 2.41, N at 2.61, N at 2.69, N at 2.89, N at 3.06 Å", "other_minima": [{"uncorrected_energy_over_this_in_hse06_ev": 0.17, "unpaired_electrons": 0}], "unpaired_electrons_tried_in_either_method": [0], "starts": {"HSE06": 2, "r²SCAN": 8}, "largest_force_ev_per_angstrom": 0.013, "relaxed_positions_of_atoms_that_moved_over_0.15_angstrom": {"N5": [6.53, 5.49, 7.72], "N8": [7.59, 5.69, 10.17], "N11": [7.41, 5.59, 4.96], "N22": [2.66, 5.03, 10.87], "N40": [11.26, 6.26, 10.25], "N42": [2.44, 6.08, 8.02], "N47": [2.45, 7.66, 10.2], "N48": [8.95, 7.17, 1.9], "N56": [9.07, 9.04, 10.2], "Si83": [1.38, 7.2, 8.93], "Si86": [8.11, 6.42, 3.41], "Si95": [7.87, 5.44, 6.56], "Sr112": [9.7, 5.18, 9.11]}}]}